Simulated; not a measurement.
{"material": "amorphous Sr₀.₇Hf₀.₃O₁.₃ on monolayer MoS₂", "family": "amorphous insulators on monolayer channels", "design": {"channel": "MoS2", "host": "Sr", "guest": "Hf", "share": 0.3, "nitrogen": 0}, "what": "one periodic stack of amorphous Sr₀.₇Hf₀.₃O₁.₃ and monolayer MoS₂, with two interfaces", "formula": "Hf14Mo12Sr33H8O65S24", "method": "A stack is periodic, with one perfect trigonal prismatic sheet of 12 formula units between the two faces of a film of the insulator. The film was melted and quenched alone by the learned potential PET-MAD, with every mass set to 25 u, and four hydrogens on each face, which extra anions balance (two H₂O in an oxide). Restraints kept it within 21 Å, the anions apart, and each hydrogen on an anion near its face. That potential, with D3's dispersion, laid the sheet on the film and set the stack's height. Then r²SCAN+rVV10 relaxed its atoms for up to about eight steps at Γ, and r²SCAN at one other k-point lined up the sheet and the film's middle by the potentials at their atoms. The insulator's edges are medians over 6 cells of the glass alone, which PET-MAD quenched and r²SCAN relaxed. They are from PBE0 with 1/ε∞ of exact exchange, in one snapshot of PET-MAD's zero-point and 300 K vibrations. The sheet is cut from the 2H crystal, as r²SCAN+rVV10 relaxes that. Its edges are the free sheet's in HSE06, each moved as spin–orbit coupling moves r²SCAN's. The code is our DFT code, but for the crystal, the spin–orbit shifts and the glass's ε∞, which are VASP's.", "check_against_measurements": {"summary": "This method failed its check, against 20 barriers for holes by photoemission on MoS₂ and WS₂ of one or more layers. A change of insulator was 1.31 eV off (root mean square), where 0.5 was allowed and predicting no change gives 1.28. The values were 1.0 eV off, and the worst, one each of TiO₂ and ZnO, 2.5 eV. Three changes of channel on silica were 0.95 eV off, against 0.57. Six conduction edges by internal photoemission were from 0.4 eV too low to 1.4 eV too high. These figures are from before hydrogen was tethered to the anions in the melt. The channel's gap, which the barrier for electrons subtracts, is unchecked, as are the density, the permittivity and the bonds.", "properties": {}}, "caveats": ["The barriers rest on the dipoles of the film's faces, which the potential and the assumed amount of hydrogen set, and the standard errors leave that out. The potential feels no long-range field, and nothing keeps a film unpolarised. So a stack's barriers are for the film's middle, between faces whose own can differ by 2 eV. An insulator that is grown on a sheet may meet it quite differently, and its screening of the sheet's gap isn't included.", "A stack has a gap if r²SCAN gives it over 0.3 eV at its one k-point. The others are averaged in, and the mean is unsound if they are the majority.", "By our own rule, a cell is partly crystallised if its cations' strongest Bragg peak is over half a perfect crystal's. Glassy ones have 0.15 to 0.4 of it, and some lie between.", "The hybrid's gaps of these glasses can miss those of real films by about 2 eV either way. Silica's is 9.9 eV against a measured 8.9 (Afanas'ev and Stesmans, 2000).", "The quick quench leaves defects in some films, such as molecules of water, or silicon with under four anions."], "this_stack": {"electron_barrier_ev": 3.697, "hole_barrier_ev": -0.465, "r2scan_gap_at_one_k_point_ev": 0.379}, "mean_of_all_stacks": {"electron_barrier_ev": null, "hole_barrier_ev": null, "percent_with_a_gap": 25.0}, "partly_crystallised": false, "strongest_bragg_peak_of_the_cations": 0.336, "closest_pair_across_without_hydrogen": {"atoms": "S–O", "angstrom": 2.72}, "hydrogens_on_no_anion": 0, "quench_ps": 13.8, "structure_from_learned_potential": {"lattice_angstrom": [[11.0, 0.0, 0.0], [-5.5, 9.526, 0.0], [0.0, 0.0, 25.862]], "sites_fractional": [["Mo", 0.149, 0.6542, 0.0545], ["S", 0.8156, 0.3214, 0.9929], ["S", 0.816, 0.3235, 0.1128], ["Mo", 0.3151, 0.9873, 0.0534], ["S", 0.9833, 0.654, 0.994], ["S", 0.9797, 0.6533, 0.1138], ["Mo", 0.15, 0.1542, 0.053], ["S", 0.814, 0.8225, 0.9948], ["S", 0.8128, 0.8187, 0.1132], ["Mo", 0.313, 0.4867, 0.0549], ["S", 0.9827, 0.1544, 0.9931], ["S", 0.9854, 0.1556, 0.1135], ["Mo", 0.4802, 0.8214, 0.055], ["S", 0.1492, 0.4883, 0.9941], ["S", 0.1471, 0.487, 0.1148], ["Mo", 0.4831, 0.3219, 0.0528], ["S", 0.1489, 0.9868, 0.993], ["S", 0.149, 0.9879, 0.1135], ["Mo", 0.6462, 0.6529, 0.0535], ["S", 0.3156, 0.3228, 0.9931], ["S", 0.3158, 0.3201, 0.1137], ["Mo", 0.8174, 0.9889, 0.0542], ["S", 0.4761, 0.6533, 0.9959], ["S", 0.4814, 0.6544, 0.1147], ["Mo", 0.649, 0.1561, 0.053], ["S", 0.3154, 0.8208, 0.9939], ["S", 0.3136, 0.8223, 0.1146], ["Mo", 0.8142, 0.488, 0.0529], ["S", 0.482, 0.1536, 0.9929], ["S", 0.4817, 0.1544, 0.113], ["Mo", 0.9817, 0.8206, 0.0538], ["S", 0.649, 0.4891, 0.9924], ["S", 0.6489, 0.4884, 0.1133], ["Mo", 0.9828, 0.3216, 0.0535], ["S", 0.6488, 0.9869, 0.9951], ["S", 0.6523, 0.9916, 0.1131], ["O", 0.7976, 0.9998, 0.2953], ["Hf", 0.4277, 0.5046, 0.7601], ["Sr", 0.6916, 0.3867, 0.5427], ["Sr", 0.999, 0.1103, 0.5946], ["O", 0.2004, 0.3696, 0.2436], ["O", 0.1059, 0.9263, 0.5826], ["O", 0.0137, 0.4054, 0.7267], ["Sr", 0.9782, 0.504, 0.6493], ["O", 0.4911, 0.5295, 0.2349], ["O", 0.0695, 0.7721, 0.717], ["O", 0.9519, 0.5503, 0.5568], ["Hf", 0.8338, 0.6741, 0.3742], ["O", 0.9174, 0.5656, 0.7901], ["Sr", 0.1738, 0.7504, 0.5614], ["O", 0.6865, 0.5237, 0.3266], ["O", 0.9786, 0.3195, 0.5993], ["O", 0.769, 0.8196, 0.3956], ["Hf", 0.3564, 0.4719, 0.3003], ["Sr", 0.0661, 0.992, 0.7303], ["O", 0.2048, 0.473, 0.3404], ["O", 0.107, 0.6703, 0.2457], ["O", 0.7999, 0.55, 0.6605], ["O", 0.9665, 0.5958, 0.3651], ["Hf", 0.8469, 0.6616, 0.7272], ["O", 0.3433, 0.2995, 0.7186], ["Sr", 0.8584, 0.7426, 0.5975], ["O", 0.8422, 0.9133, 0.5321], ["O", 0.0025, 0.151, 0.6929], ["Sr", 0.6505, 0.7786, 0.2485], ["O", 0.2369, 0.5548, 0.5542], ["O", 0.4275, 0.507, 0.438], ["O", 0.9005, 0.7686, 0.8893], ["Sr", 0.6851, 0.5788, 0.8388], ["O", 0.2372, 0.4567, 0.791], ["O", 0.4352, 0.3689, 0.8183], ["O", 0.566, 0.2406, 0.3867], ["O", 0.5655, 0.2405, 0.6153], ["Sr", 0.3173, 0.1052, 0.6216], ["O", 0.2225, 0.6985, 0.649], ["Hf", 0.0254, 0.4123, 0.5298], ["O", 0.0967, 0.5328, 0.4508], ["Sr", 0.9399, 0.7288, 0.2403], ["O", 0.432, 0.2608, 0.4779], ["O", 0.5773, 0.3348, 0.2279], ["Sr", 0.0761, 0.9708, 0.4909], ["O", 0.8419, 0.8154, 0.6819], ["O", 0.4609, 0.6817, 0.3122], ["O", 0.2256, 0.8562, 0.4799], ["O", 0.1477, 0.6236, 0.8695], ["Hf", 0.9597, 0.101, 0.2453], ["O", 0.8986, 0.229, 0.2206], ["Sr", 0.6154, 0.1375, 0.6904], ["O", 0.3335, 0.0311, 0.7119], ["Hf", 0.5859, 0.3083, 0.3092], ["Sr", 0.0832, 0.8092, 0.8297], ["O", 0.5731, 0.9367, 0.4348], ["O", 0.0788, 0.1269, 0.3059], ["O", 0.2745, 0.8341, 0.3753], ["Hf", 0.9498, 0.2071, 0.7587], ["O", 0.9529, 0.8356, 0.3247], ["O", 0.0112, 0.1064, 0.805], ["Sr", 0.8366, 0.372, 0.408], ["O", 0.6359, 0.543, 0.7438], ["Sr", 0.6603, 0.1557, 0.2178], ["Hf", 0.9227, 0.9991, 0.3608], ["O", 0.2504, 0.7261, 0.7788], ["Sr", 0.3415, 0.4065, 0.5294], ["Sr", 0.1399, 0.3163, 0.4128], ["O", 0.2427, 0.0633, 0.8158], ["Sr", 0.6445, 0.0505, 0.3486], ["O", 0.7488, 0.0833, 0.7619], ["O", 0.0936, 0.0704, 0.4061], ["O", 0.3998, 0.3358, 0.3418], ["O", 0.6002, 0.7055, 0.8925], ["O", 0.5972, 0.5684, 0.5637], ["O", 0.9063, 0.9228, 0.2121], ["O", 0.4602, 0.0955, 0.2932], ["Hf", 0.2792, 0.8222, 0.7106], ["Sr", 0.4379, 0.0419, 0.4516], ["Sr", 0.0158, 0.4407, 0.2797], ["O", 0.0712, 0.2599, 0.5033], ["Sr", 0.7147, 0.2181, 0.8364], ["Sr", 0.8009, 0.0713, 0.4787], ["Sr", 0.4324, 0.7081, 0.6162], ["O", 0.8211, 0.2953, 0.4958], ["O", 0.2561, 0.2703, 0.6038], ["Hf", 0.3943, 0.1967, 0.7707], ["O", 0.4852, 0.8871, 0.6845], ["Sr", 0.3216, 0.8027, 0.2826], ["O", 0.704, 0.5179, 0.436], ["Sr", 0.4123, 0.7427, 0.8546], ["Hf", 0.0744, 0.5176, 0.7938], ["O", 0.5836, 0.2277, 0.7705], ["Sr", 0.1893, 0.3822, 0.6647], ["Sr", 0.8079, 0.9192, 0.8524], ["O", 0.8626, 0.7976, 0.7867], ["O", 0.4299, 0.5758, 0.6869], ["O", 0.5357, 0.6901, 0.7948], ["Sr", 0.5497, 0.4427, 0.6525], ["Sr", 0.2009, 0.2697, 0.854], ["Sr", 0.6621, 0.8382, 0.7256], ["O", 0.8816, 0.1513, 0.3903], ["O", 0.9596, 0.7535, 0.4408], ["O", 0.9623, 0.3278, 0.8277], ["Hf", 0.1128, 0.7111, 0.4235], ["O", 0.524, 0.8962, 0.2218], ["Sr", 0.237, 0.0511, 0.3373], ["Sr", 0.6837, 0.7069, 0.4831], ["O", 0.6163, 0.9878, 0.8721], ["O", 0.7566, 0.2957, 0.3061], ["Hf", 0.5076, 0.3842, 0.4177], ["Sr", 0.4064, 0.6993, 0.403], ["H", 0.5238, 0.4665, 0.2237], ["H", 0.4895, 0.2758, 0.2106], ["H", 0.4828, 0.8641, 0.1882], ["H", 0.239, 0.3935, 0.2093], ["H", 0.0982, 0.5719, 0.8997], ["H", 0.6251, 0.707, 0.928], ["H", 0.9071, 0.7565, 0.9256], ["H", 0.6123, 0.9869, 0.9093]]}, "structure_after_r2scan": {"lattice_angstrom": [[11.0, 0.0, 0.0], [-5.5, 9.526, 0.0], [0.0, 0.0, 25.862]], "sites_fractional": [["Mo", 0.1112, 0.6234, 0.0575], ["S", 0.7785, 0.2906, 0.9954], ["S", 0.7796, 0.2923, 0.1161], ["Mo", 0.2781, 0.9565, 0.0566], ["S", 0.9461, 0.6236, 0.9966], ["S", 0.9428, 0.6231, 0.1175], ["Mo", 0.1118, 0.1226, 0.0553], ["S", 0.7791, 0.792, 0.9961], ["S", 0.7753, 0.7881, 0.1164], ["Mo", 0.2763, 0.4567, 0.0569], ["S", 0.9452, 0.1235, 0.995], ["S", 0.9473, 0.1228, 0.116], ["Mo", 0.4429, 0.7899, 0.0572], ["S", 0.1109, 0.4576, 0.9963], ["S", 0.1095, 0.4553, 0.1179], ["Mo", 0.4453, 0.2911, 0.0554], ["S", 0.1119, 0.9555, 0.9958], ["S", 0.1107, 0.9567, 0.117], ["Mo", 0.6099, 0.6241, 0.055], ["S", 0.2779, 0.2917, 0.9953], ["S", 0.2782, 0.2891, 0.1162], ["Mo", 0.7799, 0.9571, 0.0563], ["S", 0.4399, 0.6237, 0.9963], ["S", 0.4443, 0.6231, 0.1171], ["Mo", 0.612, 0.1252, 0.056], ["S", 0.2772, 0.7895, 0.9966], ["S", 0.2769, 0.7902, 0.1182], ["Mo", 0.7774, 0.4576, 0.0558], ["S", 0.4444, 0.1228, 0.9956], ["S", 0.4452, 0.1251, 0.1166], ["Mo", 0.9441, 0.7902, 0.0566], ["S", 0.6116, 0.4576, 0.9946], ["S", 0.611, 0.4591, 0.1155], ["Mo", 0.9452, 0.2898, 0.0562], ["S", 0.6106, 0.956, 0.9973], ["S", 0.6142, 0.9593, 0.1161], ["O", 0.7943, 0.0047, 0.2944], ["Hf", 0.4533, 0.5259, 0.7614], ["Sr", 0.7143, 0.4088, 0.5432], ["Sr", 0.02, 0.1348, 0.5933], ["O", 0.2272, 0.4166, 0.2373], ["O", 0.1227, 0.9499, 0.5807], ["O", 0.0403, 0.4199, 0.7266], ["Sr", 0.9946, 0.521, 0.6498], ["O", 0.4971, 0.5216, 0.2378], ["O", 0.0835, 0.785, 0.7095], ["O", 0.9769, 0.5733, 0.5559], ["Hf", 0.8411, 0.6905, 0.3743], ["O", 0.9355, 0.5795, 0.7857], ["Sr", 0.1957, 0.7756, 0.5612], ["O", 0.7116, 0.5478, 0.3178], ["O", 0.0058, 0.3468, 0.5982], ["O", 0.7761, 0.838, 0.391], ["Hf", 0.3526, 0.4695, 0.3028], ["Sr", 0.0773, 0.0045, 0.7294], ["O", 0.1887, 0.457, 0.3368], ["O", 0.0999, 0.6524, 0.2405], ["O", 0.8119, 0.5644, 0.656], ["O", 0.9798, 0.6219, 0.3636], ["Hf", 0.8621, 0.6763, 0.7232], ["O", 0.3568, 0.3191, 0.7208], ["Sr", 0.876, 0.7629, 0.5955], ["O", 0.859, 0.9351, 0.5307], ["O", 0.0151, 0.1637, 0.6912], ["Sr", 0.6556, 0.7597, 0.267], ["O", 0.261, 0.5812, 0.5465], ["O", 0.4194, 0.5023, 0.4344], ["O", 0.9111, 0.7707, 0.8892], ["Sr", 0.71, 0.5685, 0.8345], ["O", 0.2711, 0.4945, 0.7987], ["O", 0.4522, 0.385, 0.8187], ["O", 0.5897, 0.2605, 0.3861], ["O", 0.579, 0.258, 0.6143], ["Sr", 0.3307, 0.123, 0.6228], ["O", 0.2386, 0.7043, 0.6477], ["Hf", 0.0484, 0.4375, 0.5289], ["O", 0.1182, 0.5599, 0.447], ["Sr", 0.9187, 0.6919, 0.2492], ["O", 0.4482, 0.2745, 0.478], ["O", 0.6158, 0.347, 0.2254], ["Sr", 0.0899, 0.9951, 0.4897], ["O", 0.8524, 0.8289, 0.6803], ["O", 0.4541, 0.6716, 0.3211], ["O", 0.2334, 0.8773, 0.4784], ["O", 0.1527, 0.6368, 0.8702], ["Hf", 0.9414, 0.0714, 0.2406], ["O", 0.8951, 0.2068, 0.2106], ["Sr", 0.6217, 0.155, 0.6911], ["O", 0.3478, 0.047, 0.7131], ["Hf", 0.6042, 0.3213, 0.3087], ["Sr", 0.0998, 0.8238, 0.8281], ["O", 0.5783, 0.9419, 0.4406], ["O", 0.0817, 0.1335, 0.2956], ["O", 0.2846, 0.8522, 0.3742], ["Hf", 0.9558, 0.2157, 0.756], ["O", 0.9595, 0.8512, 0.3224], ["O", 0.0094, 0.1109, 0.8028], ["Sr", 0.863, 0.391, 0.4033], ["O", 0.6531, 0.5533, 0.7424], ["Sr", 0.652, 0.1326, 0.2242], ["Hf", 0.935, 0.0156, 0.3585], ["O", 0.2614, 0.7422, 0.7767], ["Sr", 0.3603, 0.4231, 0.5289], ["Sr", 0.15, 0.3269, 0.4147], ["O", 0.2522, 0.0833, 0.8167], ["Sr", 0.6485, 0.0546, 0.3534], ["O", 0.7539, 0.0957, 0.7578], ["O", 0.1098, 0.0871, 0.4005], ["O", 0.4137, 0.3404, 0.3403], ["O", 0.5973, 0.6768, 0.8931], ["O", 0.6133, 0.5907, 0.5617], ["O", 0.885, 0.8866, 0.2117], ["O", 0.4757, 0.1119, 0.292], ["Hf", 0.2909, 0.8344, 0.708], ["Sr", 0.4464, 0.0566, 0.45], ["Sr", 0.0167, 0.4168, 0.2686], ["O", 0.0862, 0.2754, 0.5038], ["Sr", 0.7214, 0.2055, 0.836], ["Sr", 0.8123, 0.094, 0.4809], ["Sr", 0.4486, 0.7209, 0.6138], ["O", 0.8464, 0.3245, 0.4929], ["O", 0.2793, 0.295, 0.6048], ["Hf", 0.4071, 0.2125, 0.7718], ["O", 0.4964, 0.9062, 0.6791], ["Sr", 0.3067, 0.7727, 0.2861], ["O", 0.7076, 0.5399, 0.4313], ["Sr", 0.415, 0.7277, 0.8525], ["Hf", 0.0892, 0.5299, 0.7932], ["O", 0.5966, 0.2432, 0.7749], ["Sr", 0.2102, 0.4013, 0.6672], ["Sr", 0.8009, 0.9007, 0.8469], ["O", 0.8876, 0.8066, 0.7848], ["O", 0.4519, 0.5987, 0.6886], ["O", 0.5701, 0.7159, 0.7941], ["Sr", 0.563, 0.4613, 0.6506], ["Sr", 0.2078, 0.2799, 0.8498], ["Sr", 0.67, 0.8545, 0.72], ["O", 0.8896, 0.1608, 0.3903], ["O", 0.9646, 0.7738, 0.4406], ["O", 0.9751, 0.3381, 0.8259], ["Hf", 0.1211, 0.734, 0.4228], ["O", 0.5204, 0.8713, 0.2297], ["Sr", 0.2435, 0.0579, 0.3301], ["Sr", 0.6991, 0.7328, 0.4817], ["O", 0.6188, 0.9748, 0.8732], ["O", 0.7703, 0.2998, 0.3051], ["Hf", 0.5141, 0.3923, 0.4168], ["Sr", 0.3986, 0.7023, 0.4125], ["H", 0.5523, 0.4763, 0.2326], ["H", 0.5279, 0.3038, 0.207], ["H", 0.478, 0.8221, 0.198], ["H", 0.2896, 0.4357, 0.2084], ["H", 0.0953, 0.5817, 0.8986], ["H", 0.6183, 0.6638, 0.9279], ["H", 0.9158, 0.7592, 0.9257], ["H", 0.6142, 0.9687, 0.9104]]}, "definitions": "The barrier for holes is the channel's valence edge less the insulator's, and that for electrons is the insulator's conduction edge less the channel's. By our own rule, the glass's valence edge passes over one filled level for every 20 anions, which in oxides usually puts it 0.2 to 0.7 eV under the highest, and with nitrogen can put it further. Its conduction edge passes over up to as many empty levels that are spread over fewer than ten atoms.", "notes_on_the_results": {"why_null": "Most of this design's stacks have no gap, so charge can cross their interfaces and pin the line-up. The mean barriers are left null, as are those of each stack with no gap."}, "run_times": ["r²SCAN and HSE06 on the channel in our DFT code, 2 runs (3 to 12 atoms): 8 to 30 s each on 16 vCPUs (AMD EPYC, Intel Xeon).", "melt, quench and vibrations of the glass with PET-MAD, 6 runs (99 atoms): 1,727 to 2,499 s each on 4 vCPUs (AMD EPYC).", "r²SCAN relaxation of the glass in our DFT code, 6 runs (99 atoms): 224 to 1,028 s each on 16 vCPUs (AMD EPYC, Intel Xeon).", "levels of the glass in our DFT code, once with HSE06 and twice with dielectric-dependent PBE0, 6 runs (99 atoms): 492 to 1,170 s each on 16 vCPUs (AMD EPYC, Intel Xeon).", "melt and quench of the film with PET-MAD, 16 runs (120 atoms): 1,386 to 1,909 s each on 4 vCPUs (AMD EPYC).", "relaxation of the sheet on the film with PET-MAD and D3, 16 runs (156 atoms): 379 to 689 s each on 4 vCPUs (AMD EPYC).", "r²SCAN+rVV10 relaxation of the stack in our DFT code, 16 runs (156 atoms): 99 to 565 s each on 16 vCPUs (AMD EPYC, Intel Xeon)."]}